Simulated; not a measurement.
{"material": "Au on ZnO(10-10)", "family": "contacts to zinc oxide and gallium oxide", "design": {"semiconductor": "ZnO", "face": "(10-10)", "contact": "Au"}, "name": "Au on ZnO(10-10)", "semiconductor": "ZnO", "semiconductor_face": "(10-10)", "contact": "Au", "contact_structure": "fcc", "contact_space_group": "Fm-3m", "spin": "none, so any magnetic order is left out", "terminating_element": null, "segregated_element": null, "method": "Periodic cells of alternating semiconductor and contact, each with two interfaces and its own orientation of the contact, which takes the strain. The learned potential PET-MAD chose each cell's endings and arrangement. Our DFT code then relaxed all but the semiconductor's middle in r²SCAN (PAW, 480 eV). A barrier joins r²SCAN's Fermi level to the bulk's HSE06 band edges through the electrostatic potential in that middle, with spin–orbit coupling in the valence edge. It and the interface energy are means of the cell's two interfaces. The interface energy is against the bulk semiconductor and the strained contact, whose strain energy is the learned potential's, at the chemical potentials given, and against the pure element for any added atoms. A relaxation has settled once its forces are under 0.12 eV/Å and the next step promises under 0.03 eV, or once they are under 0.35 eV/Å and two steps have gained under 0.03 eV.", "check_against_measurements": {"summary": "This method failed its comparison with measurements on such contacts. Against published electron barriers of 28 contacts on ZnO and β-Ga₂O₃, it was 0.57 eV off (root mean square), and 0.28 eV too low on average. The difference between two contacts was 0.75 eV off, which is worse than the 0.25 eV of predicting none, as it makes barriers vary with the metal far more than measured ones do. Compounds and interface energies are unchecked. That comparison came before the search was made to favour stoichiometric faces, and a rerun of most of its cases was still worse than predicting none. The calculated gaps of ZnO and β-Ga₂O₃ are only 2.50 and 4.19 eV, against a measured 3.35 (as quoted in Allen's thesis, University of Canterbury, 2008) and 4.88 (as quoted by Mock et al., Physical Review B 96, 245205, 2017), so hole barriers are probably too low. So these values are this method's, and aren't known to be a real contact's.", "properties": {}}, "notes": ["every interface is clean and at 0 K; the search lets the outer 3 to 4 Å of each crystal mix, which for a reactive metal can take up most or all of the contact, as that may be only 11 Å thick", "the search is short and can miss the lowest arrangement, and the barriers have no image lowering or band bending", "the k-mesh is shifted to leave out the zone's centre, so states at a band's very edge aren't sampled; a negative barrier means that the Fermi level lies in the band, and its size is rough", "VASP supplied the band edges' small steps from the k-mesh to the true extrema, and the spin–orbit shift"], "electron_barrier_eV": 0.72, "hole_barrier_eV": 1.78, "hse06_band_gap_eV": 2.5, "interface_energy_J_per_m2": 1.25, "values_are": "means over the cells", "cells_without_a_result": 0, "barrier_standard_error_eV": 0.16, "barrier_standard_error_is": "from the 0.27 eV by which such a contact's cells usually scatter", "chemical_potentials_against_the_elements_eV": {"Zn": -1.64, "O": -1.64, "Au": 0.0}, "cells": [{"contact_face": "(311)", "contact_strains_percent": [-0.7, -3.4], "area_angstrom2": 67.7, "formula": "Au50O64Zn64", "electron_barrier_eV": 0.71, "hole_barrier_eV": 1.79, "interface_energy_J_per_m2": 1.31, "k_mesh": [4, 4, 1], "largest_force_eV_per_angstrom": 0.084, "relaxation_settled": true, "thickest_mixed_layer_angstrom": 0.0, "contact_atoms": 50, "contact_atoms_over_3.6_angstrom_from_the_semiconductors": 33, "structure_from_the_learned_potential": {"lattice_angstrom": [[-6.478, 0.0, 0.0], [-3.239, -10.451, 0.0], [-2.903, 0.815, 36.077]], "species": ["Au", "Au", "Au", "Au", "Au", "Au", "Au", "Au", "Au", "Au", "Au", "Au", "Au", "Au", "Au", "Zn", "O", "Zn", "O", "O", "Zn", "O", "Zn", "O", "Zn", "O", "Zn", "Zn", "O", "O", "Zn", "Zn", "O", "Zn", "Zn", "O", "O", "Zn", "O", "O", "O", "O", "O", "Zn", "Zn", "Zn", "Zn", "Zn", "O", "Zn", "O", "Zn", "O", "Zn", "O", "Zn", "O", "Zn", "O", "Zn", "O", "Zn", "O", "Zn", "O", "Zn", "O", "Zn", "O", "Zn", "O", "Zn", "O", "Zn", "O", "Zn", "O", "Zn", "O", "Zn", "O", "Zn", "O", "Zn", "O", "Zn", "O", "Zn", "O", "Zn", "O", "Zn", "O", "Zn", "O", "Zn", "O", "Zn", "O", "Zn", "O", "Zn", "O", "Zn", "O", "Zn", "O", "Zn", "O", "Zn", "O", "Zn", "Zn", "Zn", "Zn", "O", "O", "O", "O", "O", "O", "Zn", "O", "O", "Zn", "Zn", "Zn", "Zn", "O", "Zn", "O", "Zn", "Zn", "O", "O", "Zn", "O", "Zn", "O", "O", "O", "Zn", "Zn", "Au", "Au", "Au", "Au", "Au", "Au", "Au", "Au", "Au", "Au", "Au", "Au", "Au", "Au", "Au", "Au", "Au", "Au", "Au", "Au", "Au", "Au", "Au", "Au", "Au", "Au", "Au", "Au", "Au", "Au", "Au", "Au", "Au", "Au", "Au"], "cartesian_positions_angstrom": [[-7.252, -4.025, -14.849], [-5.303, -6.159, -14.834], [-7.884, -10.319, -14.787], [-3.395, -8.206, -14.768], [-2.729, -1.961, -14.764], [-6.664, -1.616, -13.496], [-4.638, -3.711, -13.488], [-2.677, -5.715, -13.422], [-7.298, -7.886, -13.413], [-5.394, -9.999, -13.206], [-6.548, -5.338, -12.379], [-4.626, -7.418, -12.337], [-9.265, -9.564, -12.324], [-4.115, -1.251, -12.309], [-2.042, -3.329, -12.155], [-1.604, -0.024, -10.395], [-1.63, -1.979, -10.294], [-1.666, -5.301, -10.241], [-4.838, -1.93, -10.178], [-8.108, -7.207, -10.184], [-4.921, -5.242, -10.136], [-4.856, -7.178, -10.136], [-4.872, 0.014, -10.055], [-6.415, -9.819, -9.37], [-6.49, -2.583, -9.388], [-3.274, -4.587, -9.351], [-6.513, -7.84, -9.346], [-3.224, -2.606, -9.335], [-6.532, -4.555, -9.306], [-3.304, -9.819, -9.305], [-3.213, -7.836, -9.313], [-3.211, 0.0, -7.47], [-6.48, -1.984, -7.484], [-3.246, -5.231, -7.452], [-6.495, -5.236, -7.436], [-3.228, -1.976, -7.462], [-6.475, -7.208, -7.451], [-6.498, -0.016, -7.425], [-3.241, -7.201, -7.432], [-8.088, -9.824, -6.56], [-4.866, -4.585, -6.544], [-1.635, -4.588, -6.532], [-4.862, -9.811, -6.519], [-4.859, -2.602, -6.547], [-1.61, -2.61, -6.534], [-8.093, -7.837, -6.53], [-4.862, -7.828, -6.523], [-1.621, -5.223, -4.661], [-8.096, -7.202, -4.663], [-4.858, -5.215, -4.668], [-4.858, -7.194, -4.657], [-8.095, -10.444, -4.675], [-4.858, -1.974, -4.674], [-4.86, -10.45, -4.653], [-1.618, -1.976, -4.668], [-3.239, -7.831, -3.74], [-3.239, -9.811, -3.74], [-6.478, -7.831, -3.74], [-6.478, -9.811, -3.74], [-6.478, -2.605, -3.74], [-6.478, -4.585, -3.74], [-3.239, -2.605, -3.74], [-3.239, -4.585, -3.74], [-6.478, -5.218, -1.87], [-6.478, -7.198, -1.87], [-3.239, -5.218, -1.87], [-3.239, -7.198, -1.87], [-6.478, -10.444, -1.87], [-3.239, -1.973, -1.87], [-3.239, -10.444, -1.87], [-6.478, -1.973, -1.87], [-8.097, -7.831, -0.935], [-8.097, -9.811, -0.935], [-4.858, -7.831, -0.935], [-4.858, -9.811, -0.935], [-4.858, -2.605, -0.935], [-4.858, -4.585, -0.935], [-1.619, -2.605, -0.935], [-1.619, -4.585, -0.935], [-4.858, -5.218, 0.935], [-4.858, -7.198, 0.935], [-1.619, -5.218, 0.935], [-8.097, -7.198, 0.935], [-4.858, -10.444, 0.935], [-1.619, -1.973, 0.935], [-8.097, -10.444, 0.935], [-4.858, -1.973, 0.935], [-6.478, -7.831, 1.87], [-6.478, -9.811, 1.87], [-3.239, -7.831, 1.87], [-3.239, -9.811, 1.87], [-3.239, -2.605, 1.87], [-3.239, -4.585, 1.87], [-6.478, -2.605, 1.87], [-6.478, -4.585, 1.87], [-3.239, -5.218, 3.74], [-3.239, -7.198, 3.74], [-6.478, -5.218, 3.74], [-6.478, -7.198, 3.74], [-3.239, -10.444, 3.74], [-6.478, -1.973, 3.74], [-6.478, -10.444, 3.74], [-3.239, -1.973, 3.74], [-4.858, -7.829, 4.665], [-4.858, -9.807, 4.658], [-8.098, -7.832, 4.67], [-8.097, -9.812, 4.664], [-1.621, -2.61, 4.656], [-1.619, -4.588, 4.665], [-4.856, -2.601, 4.674], [-4.859, -4.582, 4.668], [-8.091, -5.224, 6.53], [-1.618, 0.012, 6.525], [-4.855, 0.012, 6.534], [-4.862, -5.209, 6.538], [-1.618, -1.97, 6.522], [-4.863, -7.191, 6.533], [-8.107, -7.204, 6.547], [-4.843, -1.976, 6.556], [-3.231, -4.577, 7.447], [-3.241, -9.81, 7.443], [-6.486, -2.622, 7.423], [-6.471, -9.818, 7.451], [-6.483, -4.591, 7.471], [-6.476, -7.843, 7.45], [-3.257, -7.84, 7.456], [-3.212, -2.601, 7.47], [-3.235, -5.212, 9.313], [-6.52, -1.961, 9.298], [-6.45, 0.025, 9.332], [-6.488, -7.172, 9.316], [-3.257, 0.016, 9.345], [-6.493, -5.204, 9.368], [-3.298, -7.19, 9.35], [-3.171, -1.97, 9.376], [-4.859, -2.574, 10.096], [-4.849, -4.526, 10.145], [-8.137, -7.883, 10.16], [-8.094, -9.788, 10.179], [-4.85, -9.78, 10.168], [-1.636, -4.611, 10.271], [-4.906, -7.827, 10.287], [-1.587, -2.667, 10.326], [-2.151, -6.012, 12.159], [-4.25, -4.038, 12.314], [-4.896, -10.356, 12.299], [-6.204, -1.924, 12.323], [-6.717, -8.128, 12.371], [-4.111, -7.664, 13.16], [-8.735, -9.81, 13.395], [-3.637, -1.492, 13.439], [-1.682, -3.534, 13.472], [-6.169, -5.65, 13.527], [-8.19, -7.346, 14.76], [-1.045, -1.041, 14.776], [-3.612, -5.258, 14.794], [-6.191, -9.434, 14.804], [-5.572, -3.182, 14.836], [-4.95, -0.66, 16.084], [-7.541, -4.86, 16.099], [-3.647, -9.009, 16.054], [-3.002, -2.752, 16.123], [-5.583, -6.95, 16.11], [-7.547, -8.62, 17.362], [-6.9, -2.334, 17.352], [-3.02, -6.54, 17.37], [-2.354, -0.241, 17.379], [-4.956, -4.448, 17.398], [-6.91, -6.138, 18.695], [-9.488, -10.296, 18.691], [-2.362, -4.038, 18.691], [-4.967, -8.218, 18.736], [-4.313, -1.926, 18.685], [-6.255, -3.625, 19.946], [-8.849, -7.829, 20.0], [-1.715, -1.526, 19.965], [-4.313, -5.727, 19.987], [-6.921, -9.893, 20.0]]}, "structure_relaxed_in_r2scan": {"lattice_angstrom": [[-6.478, 0.0, 0.0], [-3.239, -10.451, 0.0], [-2.957, 0.769, 36.041]], "species": ["Au", "Au", "Au", "Au", "Au", "Au", "Au", "Au", "Au", "Au", "Au", "Au", "Au", "Au", "Au", "Zn", "O", "Zn", "O", "O", "Zn", "O", "Zn", "O", "Zn", "O", "Zn", "Zn", "O", "O", "Zn", "Zn", "O", "Zn", "Zn", "O", "O", "Zn", "O", "O", "O", "O", "O", "Zn", "Zn", "Zn", "Zn", "Zn", "O", "Zn", "O", "Zn", "O", "Zn", "O", "Zn", "O", "Zn", "O", "Zn", "O", "Zn", "O", "Zn", "O", "Zn", "O", "Zn", "O", "Zn", "O", "Zn", "O", "Zn", "O", "Zn", "O", "Zn", "O", "Zn", "O", "Zn", "O", "Zn", "O", "Zn", "O", "Zn", "O", "Zn", "O", "Zn", "O", "Zn", "O", "Zn", "O", "Zn", "O", "Zn", "O", "Zn", "O", "Zn", "O", "Zn", "O", "Zn", "O", "Zn", "O", "Zn", "Zn", "Zn", "Zn", "O", "O", "O", "O", "O", "O", "Zn", "O", "O", "Zn", "Zn", "Zn", "Zn", "O", "Zn", "O", "Zn", "Zn", "O", "O", "Zn", "O", "Zn", "O", "O", "O", "Zn", "Zn", "Au", "Au", "Au", "Au", "Au", "Au", "Au", "Au", "Au", "Au", "Au", "Au", "Au", "Au", "Au", "Au", "Au", "Au", "Au", "Au", "Au", "Au", "Au", "Au", "Au", "Au", "Au", "Au", "Au", "Au", "Au", "Au", "Au", "Au", "Au"], "cartesian_positions_angstrom": [[-7.252, -4.007, -14.849], [-5.285, -6.142, -14.83], [-7.855, -10.296, -14.772], [-3.374, -8.186, -14.779], [-2.717, -1.926, -14.744], [-6.668, -1.609, -13.509], [-4.608, -3.714, -13.498], [-2.658, -5.715, -13.376], [-7.289, -7.88, -13.396], [-5.406, -10.003, -13.068], [-6.529, -5.311, -12.388], [-4.64, -7.406, -12.357], [-9.261, -9.558, -12.339], [-4.157, -1.258, -12.324], [-2.045, -3.318, -12.15], [-1.615, -0.02, -10.412], [-1.638, -1.974, -10.29], [-1.666, -5.303, -10.272], [-4.841, -1.927, -10.152], [-8.115, -7.202, -10.155], [-4.922, -5.235, -10.172], [-4.855, -7.166, -10.109], [-4.881, 0.015, -10.073], [-6.424, -9.821, -9.372], [-6.498, -2.585, -9.395], [-3.275, -4.594, -9.36], [-6.51, -7.836, -9.353], [-3.225, -2.609, -9.329], [-6.534, -4.56, -9.315], [-3.315, -9.827, -9.311], [-3.223, -7.837, -9.311], [-3.214, -0.003, -7.479], [-6.486, -1.988, -7.478], [-3.248, -5.238, -7.469], [-6.496, -5.24, -7.452], [-3.229, -1.979, -7.451], [-6.478, -7.211, -7.441], [-6.502, -0.02, -7.436], [-3.244, -7.205, -7.419], [-8.092, -9.829, -6.561], [-4.867, -4.588, -6.546], [-1.636, -4.595, -6.536], [-4.866, -9.814, -6.52], [-4.864, -2.606, -6.552], [-1.613, -2.618, -6.534], [-8.095, -7.842, -6.532], [-4.866, -7.832, -6.524], [-1.621, -5.225, -4.667], [-8.096, -7.204, -4.661], [-4.858, -5.216, -4.674], [-4.859, -7.194, -4.654], [-8.095, -10.446, -4.679], [-4.859, -1.975, -4.674], [-4.86, -10.452, -4.658], [-1.618, -1.977, -4.666], [-3.239, -7.831, -3.74], [-3.239, -9.811, -3.74], [-6.478, -7.831, -3.74], [-6.478, -9.811, -3.74], [-6.478, -2.605, -3.74], [-6.478, -4.585, -3.74], [-3.239, -2.605, -3.74], [-3.239, -4.585, -3.74], [-6.478, -5.218, -1.87], [-6.478, -7.198, -1.87], [-3.239, -5.218, -1.87], [-3.239, -7.198, -1.87], [-6.478, -10.444, -1.87], [-3.239, -1.973, -1.87], [-3.239, -10.444, -1.87], [-6.478, -1.973, -1.87], [-8.097, -7.831, -0.935], [-8.097, -9.811, -0.935], [-4.858, -7.831, -0.935], [-4.858, -9.811, -0.935], [-4.858, -2.605, -0.935], [-4.858, -4.585, -0.935], [-1.619, -2.605, -0.935], [-1.619, -4.585, -0.935], [-4.858, -5.218, 0.935], [-4.858, -7.198, 0.935], [-1.619, -5.218, 0.935], [-8.097, -7.198, 0.935], [-4.858, -10.444, 0.935], [-1.619, -1.973, 0.935], [-8.097, -10.444, 0.935], [-4.858, -1.973, 0.935], [-6.478, -7.831, 1.87], [-6.478, -9.811, 1.87], [-3.239, -7.831, 1.87], [-3.239, -9.811, 1.87], [-3.239, -2.605, 1.87], [-3.239, -4.585, 1.87], [-6.478, -2.605, 1.87], [-6.478, -4.585, 1.87], [-3.239, -5.218, 3.74], [-3.239, -7.198, 3.74], [-6.478, -5.218, 3.74], [-6.478, -7.198, 3.74], [-3.239, -10.444, 3.74], [-6.478, -1.973, 3.74], [-6.478, -10.444, 3.74], [-3.239, -1.973, 3.74], [-4.858, -7.83, 4.67], [-4.858, -9.807, 4.655], [-8.098, -7.833, 4.676], [-8.097, -9.813, 4.662], [-1.622, -2.611, 4.662], [-1.618, -4.588, 4.664], [-4.856, -2.602, 4.68], [-4.859, -4.582, 4.668], [-8.09, -5.227, 6.533], [-1.621, 0.01, 6.525], [-4.857, 0.012, 6.538], [-4.863, -5.21, 6.543], [-1.622, -1.971, 6.525], [-4.864, -7.19, 6.535], [-8.105, -7.206, 6.549], [-4.845, -1.976, 6.558], [-3.23, -4.575, 7.439], [-3.245, -9.809, 7.431], [-6.488, -2.623, 7.433], [-6.472, -9.816, 7.441], [-6.484, -4.591, 7.468], [-6.474, -7.842, 7.467], [-3.258, -7.842, 7.467], [-3.215, -2.6, 7.487], [-3.234, -5.206, 9.313], [-6.523, -1.958, 9.3], [-6.464, 0.034, 9.334], [-6.48, -7.169, 9.33], [-3.256, 0.027, 9.35], [-6.485, -5.198, 9.38], [-3.292, -7.187, 9.35], [-3.173, -1.966, 9.389], [-4.865, -2.562, 10.126], [-4.842, -4.51, 10.132], [-8.132, -7.874, 10.182], [-8.101, -9.774, 10.148], [-4.856, -9.758, 10.148], [-1.633, -4.59, 10.258], [-4.896, -7.811, 10.32], [-1.585, -2.65, 10.349], [-2.094, -5.963, 12.142], [-4.242, -4.0, 12.342], [-4.88, -10.332, 12.322], [-6.211, -1.911, 12.338], [-6.716, -8.112, 12.408], [-4.09, -7.617, 13.0], [-8.744, -9.782, 13.384], [-3.649, -1.465, 13.407], [-1.69, -3.504, 13.486], [-6.16, -5.633, 13.557], [-8.21, -7.335, 14.742], [-1.044, -1.032, 14.784], [-3.611, -5.273, 14.784], [-6.202, -9.444, 14.824], [-5.561, -3.174, 14.858], [-4.95, -0.66, 16.083], [-7.543, -4.866, 16.082], [-3.65, -9.006, 16.054], [-3.005, -2.749, 16.138], [-5.584, -6.957, 16.126], [-7.558, -8.614, 17.325], [-6.913, -2.329, 17.326], [-3.024, -6.546, 17.34], [-2.358, -0.245, 17.369], [-4.954, -4.455, 17.391], [-6.935, -6.145, 18.68], [-9.511, -10.3, 18.699], [-2.379, -4.052, 18.696], [-4.984, -8.237, 18.745], [-4.343, -1.929, 18.672], [-6.286, -3.639, 19.904], [-8.877, -7.844, 19.966], [-1.749, -1.538, 19.954], [-4.347, -5.742, 19.968], [-6.956, -9.906, 19.963]]}}, {"contact_face": "(100)", "contact_strains_percent": [6.2, -6.3], "area_angstrom2": 33.8, "formula": "Au28O32Zn32", "electron_barrier_eV": 0.75, "hole_barrier_eV": 1.75, "interface_energy_J_per_m2": 1.2, "k_mesh": [6, 6, 1], "largest_force_eV_per_angstrom": 0.074, "relaxation_settled": true, "thickest_mixed_layer_angstrom": 0.0, "contact_atoms": 28, "contact_atoms_over_3.6_angstrom_from_the_semiconductors": 20, "structure_from_the_learned_potential": {"lattice_angstrom": [[3.239, 5.226, 0.0], [-3.239, 5.226, 0.0], [0.776, -1.344, 37.372]], "species": ["Au", "Au", "Au", "Au", "Au", "Au", "Au", "Au", "Zn", "Zn", "O", "O", "Zn", "O", "O", "Zn", "Zn", "O", "Zn", "O", "O", "O", "Zn", "Zn", "Zn", "O", "Zn", "O", "Zn", "O", "Zn", "O", "Zn", "O", "Zn", "O", "Zn", "O", "Zn", "O", "Zn", "O", "Zn", "O", "Zn", "O", "Zn", "O", "Zn", "O", "Zn", "O", "Zn", "O", "Zn", "O", "Zn", "Zn", "O", "O", "O", "O", "Zn", "Zn", "Zn", "O", "O", "Zn", "O", "O", "Zn", "Zn", "Au", "Au", "Au", "Au", "Au", "Au", "Au", "Au", "Au", "Au", "Au", "Au", "Au", "Au", "Au", "Au", "Au", "Au", "Au", "Au"], "cartesian_positions_angstrom": [[-0.708, 6.846, -14.576], [0.074, 2.868, -14.52], [1.731, 5.522, -14.492], [-2.371, 4.09, -14.458], [-0.241, 4.908, -12.539], [-2.702, 6.063, -12.487], [-1.145, 8.61, -12.435], [1.361, 7.309, -12.28], [1.594, 5.297, -10.284], [-1.637, 5.154, -10.238], [-1.634, 3.195, -10.228], [1.636, 3.339, -10.18], [0.021, 2.623, -9.36], [-0.002, 0.642, -9.339], [-0.036, 5.866, -9.328], [-0.022, 7.844, -9.307], [-0.007, 10.449, -7.454], [0.002, 3.236, -7.472], [-0.002, 5.212, -7.45], [0.001, 8.474, -7.442], [-1.623, 5.856, -6.538], [1.614, 5.859, -6.538], [1.626, 7.84, -6.533], [-1.623, 7.837, -6.529], [1.619, 5.231, -4.664], [1.619, 3.251, -4.665], [-1.62, 5.23, -4.664], [-1.618, 3.249, -4.667], [0.0, 2.62, -3.74], [0.0, 0.64, -3.74], [0.0, 7.846, -3.74], [0.0, 5.866, -3.74], [0.0, 0.008, -1.87], [0.0, 8.479, -1.87], [0.0, 5.233, -1.87], [0.0, 3.253, -1.87], [1.619, 2.62, -0.935], [-1.619, 5.866, -0.935], [-1.619, 2.62, -0.935], [1.619, 5.866, -0.935], [-1.619, 5.233, 0.935], [-1.619, 3.253, 0.935], [1.619, 5.233, 0.935], [1.619, 3.253, 0.935], [0.0, 7.846, 1.87], [0.0, 5.866, 1.87], [0.0, 2.62, 1.87], [0.0, 0.64, 1.87], [0.0, 5.233, 3.74], [0.0, 3.253, 3.74], [0.0, 0.008, 3.74], [0.0, 8.479, 3.74], [-1.619, 2.62, 4.666], [1.618, 5.865, 4.664], [1.619, 2.619, 4.666], [-1.618, 5.864, 4.666], [1.616, 5.228, 6.529], [-1.613, 5.232, 6.534], [-1.622, 3.251, 6.538], [1.618, 3.247, 6.539], [0.0, 0.64, 7.443], [0.003, 5.856, 7.471], [0.001, 7.833, 7.454], [-0.005, 2.616, 7.455], [-0.021, 10.465, 9.31], [-0.032, 8.486, 9.332], [0.004, 3.265, 9.337], [0.023, 5.246, 9.358], [1.637, 5.97, 10.181], [-1.632, 5.811, 10.23], [-1.633, 7.769, 10.234], [-1.637, 2.704, 10.295], [-1.907, 4.667, 12.279], [2.03, 5.897, 12.42], [0.487, 3.387, 12.48], [-0.271, 7.488, 12.546], [0.826, 1.431, 14.452], [-1.544, 2.864, 14.494], [0.038, 5.441, 14.52], [2.492, 4.19, 14.582], [0.448, 3.482, 16.585], [2.073, 6.146, 16.609], [-0.367, 7.42, 16.582], [-1.964, 4.822, 16.615], [0.048, 5.468, 18.692], [-1.571, 2.863, 18.683], [2.471, 4.163, 18.674], [0.864, 1.555, 18.698], [-0.354, 7.456, 20.765], [-1.978, 4.792, 20.784], [2.083, 6.122, 20.756], [0.445, 3.505, 20.794]]}, "structure_relaxed_in_r2scan": {"lattice_angstrom": [[3.239, 5.226, 0.0], [-3.239, 5.226, 0.0], [0.832, -1.367, 37.347]], "species": ["Au", "Au", "Au", "Au", "Au", "Au", "Au", "Au", "Zn", "Zn", "O", "O", "Zn", "O", "O", "Zn", "Zn", "O", "Zn", "O", "O", "O", "Zn", "Zn", "Zn", "O", "Zn", "O", "Zn", "O", "Zn", "O", "Zn", "O", "Zn", "O", "Zn", "O", "Zn", "O", "Zn", "O", "Zn", "O", "Zn", "O", "Zn", "O", "Zn", "O", "Zn", "O", "Zn", "O", "Zn", "O", "Zn", "Zn", "O", "O", "O", "O", "Zn", "Zn", "Zn", "O", "O", "Zn", "O", "O", "Zn", "Zn", "Au", "Au", "Au", "Au", "Au", "Au", "Au", "Au", "Au", "Au", "Au", "Au", "Au", "Au", "Au", "Au", "Au", "Au", "Au", "Au"], "cartesian_positions_angstrom": [[-0.718, 6.835, -14.569], [0.06, 2.879, -14.494], [1.739, 5.543, -14.461], [-2.393, 4.083, -14.423], [-0.208, 4.931, -12.527], [-2.701, 6.052, -12.487], [-1.151, 8.555, -12.43], [1.384, 7.335, -12.281], [1.603, 5.314, -10.298], [-1.625, 5.153, -10.256], [-1.638, 3.203, -10.194], [1.644, 3.371, -10.156], [0.029, 2.63, -9.373], [0.009, 0.645, -9.35], [-0.032, 5.869, -9.333], [-0.026, 7.849, -9.299], [-0.004, 10.452, -7.471], [0.004, 3.238, -7.466], [0.0, 5.21, -7.465], [-0.001, 8.481, -7.426], [-1.62, 5.856, -6.541], [1.616, 5.86, -6.543], [1.627, 7.84, -6.536], [-1.624, 7.837, -6.528], [1.62, 5.231, -4.672], [1.618, 3.253, -4.66], [-1.62, 5.229, -4.671], [-1.618, 3.251, -4.663], [0.0, 2.62, -3.74], [0.0, 0.64, -3.74], [0.0, 7.846, -3.74], [0.0, 5.866, -3.74], [0.0, 0.008, -1.87], [0.0, 8.479, -1.87], [0.0, 5.233, -1.87], [0.0, 3.253, -1.87], [1.619, 2.62, -0.935], [-1.619, 5.866, -0.935], [-1.619, 2.62, -0.935], [1.619, 5.866, -0.935], [-1.619, 5.233, 0.935], [-1.619, 3.253, 0.935], [1.619, 5.233, 0.935], [1.619, 3.253, 0.935], [0.0, 7.846, 1.87], [0.0, 5.866, 1.87], [0.0, 2.62, 1.87], [0.0, 0.64, 1.87], [0.0, 5.233, 3.74], [0.0, 3.253, 3.74], [0.0, 0.008, 3.74], [0.0, 8.479, 3.74], [-1.62, 2.62, 4.673], [1.618, 5.868, 4.66], [1.619, 2.618, 4.673], [-1.618, 5.865, 4.663], [1.613, 5.229, 6.529], [-1.613, 5.235, 6.537], [-1.624, 3.254, 6.542], [1.619, 3.248, 6.543], [-0.003, 0.647, 7.427], [0.004, 5.862, 7.463], [0.001, 7.833, 7.472], [-0.007, 2.619, 7.469], [-0.026, 10.472, 9.305], [-0.029, 8.491, 9.344], [0.004, 3.273, 9.341], [0.025, 5.257, 9.372], [1.64, 5.995, 10.158], [-1.638, 5.834, 10.189], [-1.635, 7.778, 10.242], [-1.63, 2.717, 10.318], [-1.923, 4.701, 12.286], [2.002, 5.894, 12.43], [0.447, 3.366, 12.47], [-0.274, 7.511, 12.548], [0.809, 1.43, 14.432], [-1.547, 2.886, 14.477], [0.027, 5.44, 14.493], [2.478, 4.18, 14.569], [0.436, 3.472, 16.589], [2.07, 6.159, 16.589], [-0.379, 7.404, 16.574], [-1.968, 4.831, 16.622], [0.056, 5.465, 18.678], [-1.575, 2.855, 18.677], [2.471, 4.159, 18.652], [0.864, 1.544, 18.699], [-0.334, 7.455, 20.753], [-1.962, 4.783, 20.77], [2.097, 6.113, 20.737], [0.457, 3.486, 20.778]]}}, {"contact_face": "(311)", "contact_strains_percent": [-3.8, -6.4], "area_angstrom2": 50.8, "formula": "Au38O48Zn48", "electron_barrier_eV": 0.69, "hole_barrier_eV": 1.81, "interface_energy_J_per_m2": 1.24, "k_mesh": [4, 4, 1], "largest_force_eV_per_angstrom": 0.071, "relaxation_settled": true, "thickest_mixed_layer_angstrom": 0.0, "contact_atoms": 38, "contact_atoms_over_3.6_angstrom_from_the_semiconductors": 27, "structure_from_the_learned_potential": {"lattice_angstrom": [[3.239, 5.226, 0.0], [-6.478, 5.226, 0.0], [4.042, 0.839, 36.376]], "species": ["Au", "Au", "Au", "Au", "Au", "Au", "Au", "Au", "Au", "O", "Zn", "O", "Zn", "Zn", "O", "Zn", "O", "O", "O", "Zn", "Zn", "O", "Zn", "Zn", "Zn", "O", "O", "O", "O", "O", "Zn", "Zn", "Zn", "Zn", "O", "Zn", "O", "Zn", "O", "Zn", "O", "Zn", "O", "Zn", "O", "Zn", "O", "Zn", "O", "Zn", "O", "Zn", "O", "Zn", "O", "Zn", "O", "Zn", "O", "Zn", "O", "Zn", "O", "Zn", "O", "Zn", "O", "Zn", "O", "Zn", "O", "Zn", "O", "Zn", "O", "Zn", "O", "Zn", "O", "Zn", "O", "Zn", "Zn", "Zn", "O", "O", "O", "O", "O", "Zn", "Zn", "Zn", "O", "Zn", "Zn", "O", "O", "O", "Zn", "O", "Zn", "Zn", "O", "O", "Zn", "Au", "Au", "Au", "Au", "Au", "Au", "Au", "Au", "Au", "Au", "Au", "Au", "Au", "Au", "Au", "Au", "Au", "Au", "Au", "Au", "Au", "Au", "Au", "Au", "Au", "Au", "Au", "Au", "Au"], "cartesian_positions_angstrom": [[-1.002, 1.044, -14.159], [-1.843, 3.7, -14.078], [-3.403, 8.896, -14.015], [-2.644, 6.295, -13.919], [-5.05, 5.627, -12.777], [0.816, 3.031, -12.643], [-0.305, 5.518, -12.597], [-1.018, 8.231, -12.603], [-1.632, 2.061, -11.796], [1.587, 3.28, -10.271], [-1.58, 5.237, -10.26], [-1.601, 8.457, -10.275], [-4.863, 5.171, -10.24], [1.578, 5.193, -10.206], [-1.626, 3.308, -10.015], [-3.258, 7.855, -9.451], [-3.23, 5.868, -9.412], [0.006, 0.624, -9.348], [-0.017, 5.884, -9.264], [0.06, 2.606, -9.283], [-0.062, 7.854, -9.259], [-3.242, 8.452, -7.523], [-3.232, 5.253, -7.497], [-3.242, 10.428, -7.46], [-0.007, 5.21, -7.408], [0.013, 3.241, -7.417], [-3.252, 3.28, -7.41], [-4.856, 5.854, -6.556], [1.629, 5.859, -6.532], [-1.635, 5.874, -6.533], [-1.644, 7.857, -6.53], [-1.624, 2.618, -6.523], [-4.832, 7.836, -6.532], [-1.624, 5.232, -4.665], [-1.619, 3.255, -4.659], [-4.856, 5.236, -4.675], [-1.624, 8.482, -4.665], [1.621, 5.229, -4.659], [1.624, 3.249, -4.67], [-3.239, 2.62, -3.74], [0.0, 5.866, -3.74], [-3.239, 7.846, -3.74], [-3.239, 5.866, -3.74], [0.0, 2.62, -3.74], [0.0, 0.64, -3.74], [0.0, 5.233, -1.87], [0.0, 3.253, -1.87], [-3.239, 5.233, -1.87], [-3.239, 3.253, -1.87], [0.0, 0.008, -1.87], [-3.239, 8.479, -1.87], [-1.619, 2.62, -0.935], [1.619, 5.866, -0.935], [-1.619, 7.846, -0.935], [-1.619, 5.866, -0.935], [1.619, 2.62, -0.935], [-4.858, 5.866, -0.935], [1.619, 5.233, 0.935], [1.619, 3.253, 0.935], [-1.619, 5.233, 0.935], [-1.619, 3.253, 0.935], [-4.858, 5.233, 0.935], [-1.619, 8.479, 0.935], [0.0, 2.62, 1.87], [0.0, 0.64, 1.87], [-3.239, 2.62, 1.87], [0.0, 5.866, 1.87], [-3.239, 7.846, 1.87], [-3.239, 5.866, 1.87], [0.0, 0.008, 3.74], [-3.239, 8.479, 3.74], [0.0, 5.233, 3.74], [0.0, 3.253, 3.74], [-3.239, 5.233, 3.74], [-3.239, 3.253, 3.74], [1.621, 2.622, 4.667], [-4.861, 5.868, 4.668], [-1.62, 2.62, 4.666], [1.622, 5.866, 4.668], [-1.62, 7.848, 4.664], [-1.62, 5.869, 4.659], [-1.623, 5.235, 6.521], [1.637, 5.234, 6.533], [-4.874, 5.246, 6.536], [-1.62, 8.49, 6.53], [1.626, 3.251, 6.541], [-1.617, 3.253, 6.541], [0.005, 5.87, 7.429], [-3.242, 5.876, 7.44], [-0.008, 7.844, 7.448], [0.004, 2.605, 7.447], [-3.226, 7.853, 7.462], [-0.003, 0.631, 7.505], [0.021, 5.252, 9.29], [-3.263, 5.23, 9.299], [-3.27, 3.252, 9.326], [0.021, 3.268, 9.323], [-3.215, 8.496, 9.342], [-3.239, 10.476, 9.413], [-1.623, 5.884, 10.152], [-1.621, 2.634, 10.213], [-4.825, 7.825, 10.213], [1.593, 5.927, 10.237], [-4.834, 5.876, 10.247], [-1.626, 7.844, 10.331], [-1.581, 4.611, 11.972], [1.013, 5.636, 12.432], [-4.363, 5.595, 12.534], [-3.06, 8.623, 12.615], [0.788, 2.866, 12.639], [-0.374, 8.086, 12.694], [-2.109, 6.404, 14.09], [-0.163, 0.588, 14.163], [-1.339, 3.277, 14.281], [0.477, 5.338, 15.16], [-4.274, 5.314, 15.404], [1.375, 2.742, 15.463], [-0.409, 7.913, 15.656], [-3.49, 9.874, 16.775], [-1.098, 2.007, 16.82], [-1.841, 4.684, 16.797], [-2.765, 7.26, 16.918], [-5.157, 6.584, 18.232], [0.575, 3.995, 18.128], [-0.27, 6.58, 18.266], [-4.289, 4.004, 18.217], [-3.508, 8.525, 19.554], [2.18, 5.914, 19.581], [-1.816, 3.316, 19.534], [-2.686, 5.916, 19.641], [-5.111, 5.192, 20.976], [0.533, 2.598, 21.008], [-0.217, 5.215, 20.96], [-0.971, 7.856, 20.93]]}, "structure_relaxed_in_r2scan": {"lattice_angstrom": [[3.239, 5.226, 0.0], [-6.478, 5.226, 0.0], [4.07, 0.907, 36.417]], "species": ["Au", "Au", "Au", "Au", "Au", "Au", "Au", "Au", "Au", "O", "Zn", "O", "Zn", "Zn", "O", "Zn", "O", "O", "O", "Zn", "Zn", "O", "Zn", "Zn", "Zn", "O", "O", "O", "O", "O", "Zn", "Zn", "Zn", "Zn", "O", "Zn", "O", "Zn", "O", "Zn", "O", "Zn", "O", "Zn", "O", "Zn", "O", "Zn", "O", "Zn", "O", "Zn", "O", "Zn", "O", "Zn", "O", "Zn", "O", "Zn", "O", "Zn", "O", "Zn", "O", "Zn", "O", "Zn", "O", "Zn", "O", "Zn", "O", "Zn", "O", "Zn", "O", "Zn", "O", "Zn", "O", "Zn", "Zn", "Zn", "O", "O", "O", "O", "O", "Zn", "Zn", "Zn", "O", "Zn", "Zn", "O", "O", "O", "Zn", "O", "Zn", "Zn", "O", "O", "Zn", "Au", "Au", "Au", "Au", "Au", "Au", "Au", "Au", "Au", "Au", "Au", "Au", "Au", "Au", "Au", "Au", "Au", "Au", "Au", "Au", "Au", "Au", "Au", "Au", "Au", "Au", "Au", "Au", "Au"], "cartesian_positions_angstrom": [[-1.02, 1.045, -14.17], [-1.856, 3.706, -14.078], [-3.406, 8.892, -14.034], [-2.661, 6.29, -13.879], [-5.089, 5.641, -12.779], [0.82, 3.049, -12.656], [-0.29, 5.535, -12.604], [-1.033, 8.247, -12.616], [-1.627, 2.097, -11.81], [1.593, 3.31, -10.229], [-1.572, 5.231, -10.247], [-1.588, 8.47, -10.254], [-4.866, 5.176, -10.243], [1.584, 5.216, -10.249], [-1.623, 3.321, -9.987], [-3.253, 7.863, -9.459], [-3.226, 5.872, -9.422], [0.004, 0.629, -9.352], [-0.007, 5.884, -9.27], [0.064, 2.614, -9.282], [-0.052, 7.855, -9.251], [-3.238, 8.451, -7.513], [-3.23, 5.254, -7.507], [-3.244, 10.426, -7.476], [-0.001, 5.206, -7.42], [0.012, 3.24, -7.403], [-3.25, 3.282, -7.396], [-4.856, 5.851, -6.561], [1.631, 5.858, -6.533], [-1.63, 5.872, -6.538], [-1.642, 7.854, -6.53], [-1.623, 2.614, -6.522], [-4.83, 7.832, -6.535], [-1.623, 5.232, -4.671], [-1.619, 3.255, -4.653], [-4.856, 5.236, -4.681], [-1.624, 8.482, -4.659], [1.622, 5.227, -4.665], [1.624, 3.248, -4.666], [-3.239, 2.62, -3.74], [0.0, 5.866, -3.74], [-3.239, 7.846, -3.74], [-3.239, 5.866, -3.74], [0.0, 2.62, -3.74], [0.0, 0.64, -3.74], [0.0, 5.233, -1.87], [0.0, 3.253, -1.87], [-3.239, 5.233, -1.87], [-3.239, 3.253, -1.87], [0.0, 0.008, -1.87], [-3.239, 8.479, -1.87], [-1.619, 2.62, -0.935], [1.619, 5.866, -0.935], [-1.619, 7.846, -0.935], [-1.619, 5.866, -0.935], [1.619, 2.62, -0.935], [-4.858, 5.866, -0.935], [1.619, 5.233, 0.935], [1.619, 3.253, 0.935], [-1.619, 5.233, 0.935], [-1.619, 3.253, 0.935], [-4.858, 5.233, 0.935], [-1.619, 8.479, 0.935], [0.0, 2.62, 1.87], [0.0, 0.64, 1.87], [-3.239, 2.62, 1.87], [0.0, 5.866, 1.87], [-3.239, 7.846, 1.87], [-3.239, 5.866, 1.87], [0.0, 0.008, 3.74], [-3.239, 8.479, 3.74], [0.0, 5.233, 3.74], [0.0, 3.253, 3.74], [-3.239, 5.233, 3.74], [-3.239, 3.253, 3.74], [1.621, 2.619, 4.672], [-4.861, 5.866, 4.666], [-1.62, 2.618, 4.673], [1.622, 5.865, 4.665], [-1.619, 7.846, 4.67], [-1.62, 5.868, 4.655], [-1.62, 5.226, 6.521], [1.637, 5.225, 6.535], [-4.871, 5.238, 6.541], [-1.618, 8.482, 6.534], [1.625, 3.244, 6.543], [-1.618, 3.246, 6.545], [0.005, 5.867, 7.418], [-3.238, 5.869, 7.43], [-0.007, 7.838, 7.466], [0.004, 2.599, 7.463], [-3.226, 7.844, 7.472], [-0.004, 0.627, 7.491], [0.014, 5.252, 9.289], [-3.256, 5.22, 9.302], [-3.268, 3.237, 9.343], [0.026, 3.267, 9.33], [-3.212, 8.49, 9.344], [-3.231, 10.471, 9.412], [-1.622, 5.876, 10.149], [-1.613, 2.656, 10.25], [-4.82, 7.82, 10.229], [1.598, 5.947, 10.198], [-4.829, 5.887, 10.199], [-1.632, 7.83, 10.352], [-1.548, 4.615, 12.01], [1.064, 5.676, 12.383], [-4.38, 5.596, 12.544], [-3.074, 8.613, 12.566], [0.767, 2.882, 12.637], [-0.388, 8.106, 12.691], [-2.159, 6.428, 14.084], [-0.17, 0.566, 14.172], [-1.36, 3.197, 14.28], [0.426, 5.321, 15.052], [-4.285, 5.302, 15.435], [1.396, 2.748, 15.43], [-0.429, 7.885, 15.68], [-3.477, 9.857, 16.764], [-1.102, 1.991, 16.814], [-1.806, 4.688, 16.718], [-2.779, 7.237, 16.928], [-5.175, 6.588, 18.256], [0.594, 4.008, 18.083], [-0.281, 6.577, 18.301], [-4.274, 4.016, 18.21], [-3.52, 8.54, 19.596], [2.166, 5.933, 19.598], [-1.794, 3.349, 19.494], [-2.689, 5.938, 19.671], [-5.104, 5.216, 21.0], [0.526, 2.62, 21.025], [-0.202, 5.247, 21.02], [-0.942, 7.894, 20.932]]}}], "notes_on_the_results": {"known_limit": "This design's search didn't favour stoichiometric faces."}, "run_times": ["structure search with the learned potential PET-MAD, 3 runs (92 to 178 atoms): 402 to 693 s each on 16 vCPUs (AMD EPYC, Intel Xeon).", "r²SCAN relaxation in our DFT code, 3 runs (92 to 178 atoms): 46 to 170 s each on 16 vCPUs (AMD EPYC, Intel Xeon).", "r²SCAN single point in our DFT code (178 atoms): 1,266 s on 16 vCPUs (AMD EPYC).", "r²SCAN single point in our DFT code, 2 runs (92 to 134 atoms): 156 to 167 s each on 16 vCPUs (AMD EPYC, Intel Xeon)."]}